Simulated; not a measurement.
{"series": "A molecule breaks one of a surface atom's bonds (the etchant: H₂O; the surface: Si(110), with one H on each top Si atom; the site: 1; the bond: to *SiH (a chain bond); the atom's end groups: (OH); the atom's bonds to the solid: 3)", "what_changes": "the proton's relay", "about": "These values are gathered from the members' own records, and the series may have further members that aren't given here. A pair of members is compared in the methods that have both. The methods disagree on it if two put it in opposite orders, each by more than any stated margin, and it's otherwise too close to tell if one is within that margin. Signs are counted likewise. A percentage is null where the mean size is within the margin. Agreement between methods doesn't show that they're right.", "quantities": [{"quantity": "the barrier from the lowest earlier minimum on the surface to the saddle, in eV", "methods_and_checks": ["Plane-wave PAW DFT on slabs in VASP 6.6.1, with no zero-point terms. A learned potential proposed the structures, r²SCAN+rVV10 converged them, and any other method is a single point on those. Where 17 saddles from the same search were set against experiments, mostly for small molecules on silicon and metals, r²SCAN+rVV10's energy from the gas was off by 0.38 eV on average (70% of their mean size), and too low in 16. Against seven measured activation energies of eliminations from silanes, halodisilanes and germanes in the gas, r²SCAN+rVV10 with zero-point terms was off by 0.18 eV on average (8%), and missed our mark on the changes between like reactions (0.28 eV off, or about 100% of their mean size). On those molecules ωB97M-V (7%) and CCSD(T) (5%) met our marks. The highest step of one atom's removal didn't predict the measured activation energies of eight whole etches of Si and SiO₂, and missed our mark. Three of those, all by halogens or their atoms, had a stage for which no path to a stable product was found, and the other five were off by 0.8 eV on average (about 80%). These checks, and any counts of repeated searches, are from calculations in our DFT code, another code. The quickest 26 of 28 steps that were searched afresh in both codes had the same sort of outcome, though in one a search found only a part of the path. Their r²SCAN+rVV10 barriers and other energies differed by a mean 0.018 eV (under 2%), and by at most 0.05 eV but for two reaction energies (0.13 and 0.28 eV), whose searches probably found different products. The other 2 weren't compared. RPBE has no dispersion term, so can put a state that dispersion binds, as it does a large adsorbed molecule, far too high. The methods' agreement is therefore also counted without it. A value “on a cluster” is a hybrid's on the slab, corrected to the named method on a cluster that is cut from it, and so isn't independent of that hybrid's."], "members": [{"member": "H₂O", "note": "Its own record lists a doubt.", "r²SCAN+rVV10": 2.31, "CCSD(T) on a cluster": 2.67, "HSE06-D3(BJ)": 2.47, "rev-vdW-DF2": 2.26, "RPBE": 2.82, "ωB97M-V on a cluster": 2.52}, {"member": "NH₃", "r²SCAN+rVV10": 2.21, "CCSD(T) on a cluster": 2.54, "HSE06-D3(BJ)": 2.45, "rev-vdW-DF2": 2.14, "RPBE": 2.61, "ωB97M-V on a cluster": 2.44}, {"member": "none", "r²SCAN+rVV10": 2.14, "CCSD(T) on a cluster": 2.47, "HSE06-D3(BJ)": 2.33, "rev-vdW-DF2": 2.05, "RPBE": 2.3, "ωB97M-V on a cluster": 2.39}], "agreement": {"margin": 0.03, "all methods but CCSD(T) on a cluster and RPBE and ωB97M-V on a cluster": {"on_each_member's_sign": {"agree": 3, "disagree": 0}, "on_each_pair's_order": {"agree": 2, "disagree": 0, "too_close_to_tell": 1}}, "all methods": {"on_each_member's_sign": {"agree": 3, "disagree": 0}, "on_each_pair's_order": {"agree": 2, "disagree": 0, "too_close_to_tell": 1}}, "HSE06-D3(BJ) against r²SCAN+rVV10": {"on_each_member's_sign": {"agree": 3, "disagree": 0}, "on_each_pair's_order": {"agree": 2, "disagree": 0, "too_close_to_tell": 1}, "mean_difference": 0.197, "mean_absolute_difference_as_percent_of_the_mean_size": 8.9, "mean_absolute_difference_in_changes_between_members_as_percent_of_their_mean_size": 47.1}, "rev-vdW-DF2 against r²SCAN+rVV10": {"on_each_member's_sign": {"agree": 3, "disagree": 0}, "on_each_pair's_order": {"agree": 3, "disagree": 0}, "mean_difference": -0.07, "mean_absolute_difference_as_percent_of_the_mean_size": 3.2, "mean_absolute_difference_in_changes_between_members_as_percent_of_their_mean_size": 23.5}, "CCSD(T) on a cluster against r²SCAN+rVV10": {"on_each_member's_sign": {"agree": 3, "disagree": 0}, "on_each_pair's_order": {"agree": 3, "disagree": 0}, "mean_difference": 0.34, "mean_absolute_difference_as_percent_of_the_mean_size": 15.3, "mean_absolute_difference_in_changes_between_members_as_percent_of_their_mean_size": 17.6}, "RPBE against r²SCAN+rVV10": {"on_each_member's_sign": {"agree": 3, "disagree": 0}, "on_each_pair's_order": {"agree": 3, "disagree": 0}, "mean_difference": 0.357, "mean_absolute_difference_as_percent_of_the_mean_size": 16.1, "mean_absolute_difference_in_changes_between_members_as_percent_of_their_mean_size": 205.9}, "ωB97M-V on a cluster against r²SCAN+rVV10": {"on_each_member's_sign": {"agree": 3, "disagree": 0}, "on_each_pair's_order": {"agree": 3, "disagree": 0}, "mean_difference": 0.23, "mean_absolute_difference_as_percent_of_the_mean_size": 10.4, "mean_absolute_difference_in_changes_between_members_as_percent_of_their_mean_size": 23.5}}}, {"quantity": "the largest rise on the whole way from the reactants to the products, any desorption included, in eV", "methods_and_checks": ["Plane-wave PAW DFT on slabs in VASP 6.6.1, with no zero-point terms. A learned potential proposed the structures, r²SCAN+rVV10 converged them, and any other method is a single point on those. Where 17 saddles from the same search were set against experiments, mostly for small molecules on silicon and metals, r²SCAN+rVV10's energy from the gas was off by 0.38 eV on average (70% of their mean size), and too low in 16. Against seven measured activation energies of eliminations from silanes, halodisilanes and germanes in the gas, r²SCAN+rVV10 with zero-point terms was off by 0.18 eV on average (8%), and missed our mark on the changes between like reactions (0.28 eV off, or about 100% of their mean size). On those molecules ωB97M-V (7%) and CCSD(T) (5%) met our marks. The highest step of one atom's removal didn't predict the measured activation energies of eight whole etches of Si and SiO₂, and missed our mark. Three of those, all by halogens or their atoms, had a stage for which no path to a stable product was found, and the other five were off by 0.8 eV on average (about 80%). These checks, and any counts of repeated searches, are from calculations in our DFT code, another code. The quickest 26 of 28 steps that were searched afresh in both codes had the same sort of outcome, though in one a search found only a part of the path. Their r²SCAN+rVV10 barriers and other energies differed by a mean 0.018 eV (under 2%), and by at most 0.05 eV but for two reaction energies (0.13 and 0.28 eV), whose searches probably found different products. The other 2 weren't compared. RPBE has no dispersion term, so can put a state that dispersion binds, as it does a large adsorbed molecule, far too high. The methods' agreement is therefore also counted without it. A value “on a cluster” is a hybrid's on the slab, corrected to the named method on a cluster that is cut from it, and so isn't independent of that hybrid's."], "members": [{"member": "H₂O", "note": "Its own record lists a doubt.", "r²SCAN+rVV10": 2.31, "CCSD(T) on a cluster": 2.67, "HSE06-D3(BJ)": 2.47, "rev-vdW-DF2": 2.26, "RPBE": 2.82, "ωB97M-V on a cluster": 2.52}, {"member": "NH₃", "r²SCAN+rVV10": 2.21, "CCSD(T) on a cluster": 2.54, "HSE06-D3(BJ)": 2.45, "rev-vdW-DF2": 2.14, "RPBE": 2.61, "ωB97M-V on a cluster": 2.44}, {"member": "none", "r²SCAN+rVV10": 2.14, "CCSD(T) on a cluster": 2.47, "HSE06-D3(BJ)": 2.33, "rev-vdW-DF2": 2.05, "RPBE": 2.3, "ωB97M-V on a cluster": 2.39}], "agreement": {"margin": 0.03, "all methods but CCSD(T) on a cluster and RPBE and ωB97M-V on a cluster": {"on_each_member's_sign": {"agree": 3, "disagree": 0}, "on_each_pair's_order": {"agree": 2, "disagree": 0, "too_close_to_tell": 1}}, "all methods": {"on_each_member's_sign": {"agree": 3, "disagree": 0}, "on_each_pair's_order": {"agree": 2, "disagree": 0, "too_close_to_tell": 1}}, "HSE06-D3(BJ) against r²SCAN+rVV10": {"on_each_member's_sign": {"agree": 3, "disagree": 0}, "on_each_pair's_order": {"agree": 2, "disagree": 0, "too_close_to_tell": 1}, "mean_difference": 0.197, "mean_absolute_difference_as_percent_of_the_mean_size": 8.9, "mean_absolute_difference_in_changes_between_members_as_percent_of_their_mean_size": 47.1}, "rev-vdW-DF2 against r²SCAN+rVV10": {"on_each_member's_sign": {"agree": 3, "disagree": 0}, "on_each_pair's_order": {"agree": 3, "disagree": 0}, "mean_difference": -0.07, "mean_absolute_difference_as_percent_of_the_mean_size": 3.2, "mean_absolute_difference_in_changes_between_members_as_percent_of_their_mean_size": 23.5}, "CCSD(T) on a cluster against r²SCAN+rVV10": {"on_each_member's_sign": {"agree": 3, "disagree": 0}, "on_each_pair's_order": {"agree": 3, "disagree": 0}, "mean_difference": 0.34, "mean_absolute_difference_as_percent_of_the_mean_size": 15.3, "mean_absolute_difference_in_changes_between_members_as_percent_of_their_mean_size": 17.6}, "RPBE against r²SCAN+rVV10": {"on_each_member's_sign": {"agree": 3, "disagree": 0}, "on_each_pair's_order": {"agree": 3, "disagree": 0}, "mean_difference": 0.357, "mean_absolute_difference_as_percent_of_the_mean_size": 16.1, "mean_absolute_difference_in_changes_between_members_as_percent_of_their_mean_size": 205.9}, "ωB97M-V on a cluster against r²SCAN+rVV10": {"on_each_member's_sign": {"agree": 3, "disagree": 0}, "on_each_pair's_order": {"agree": 3, "disagree": 0}, "mean_difference": 0.23, "mean_absolute_difference_as_percent_of_the_mean_size": 10.4, "mean_absolute_difference_in_changes_between_members_as_percent_of_their_mean_size": 23.5}}}, {"quantity": "the saddle's energy from the gas, in eV", "methods_and_checks": ["Plane-wave PAW DFT on slabs in VASP 6.6.1, with no zero-point terms. A learned potential proposed the structures, r²SCAN+rVV10 converged them, and any other method is a single point on those. Where 17 saddles from the same search were set against experiments, mostly for small molecules on silicon and metals, r²SCAN+rVV10's energy from the gas was off by 0.38 eV on average (70% of their mean size), and too low in 16. Against seven measured activation energies of eliminations from silanes, halodisilanes and germanes in the gas, r²SCAN+rVV10 with zero-point terms was off by 0.18 eV on average (8%), and missed our mark on the changes between like reactions (0.28 eV off, or about 100% of their mean size). On those molecules ωB97M-V (7%) and CCSD(T) (5%) met our marks. The highest step of one atom's removal didn't predict the measured activation energies of eight whole etches of Si and SiO₂, and missed our mark. Three of those, all by halogens or their atoms, had a stage for which no path to a stable product was found, and the other five were off by 0.8 eV on average (about 80%). These checks, and any counts of repeated searches, are from calculations in our DFT code, another code. The quickest 26 of 28 steps that were searched afresh in both codes had the same sort of outcome, though in one a search found only a part of the path. Their r²SCAN+rVV10 barriers and other energies differed by a mean 0.018 eV (under 2%), and by at most 0.05 eV but for two reaction energies (0.13 and 0.28 eV), whose searches probably found different products. The other 2 weren't compared. RPBE has no dispersion term, so can put a state that dispersion binds, as it does a large adsorbed molecule, far too high. The methods' agreement is therefore also counted without it. A value “on a cluster” is a hybrid's on the slab, corrected to the named method on a cluster that is cut from it, and so isn't independent of that hybrid's."], "members": [{"member": "H₂O", "note": "Its own record lists a doubt.", "r²SCAN+rVV10": 1.44, "CCSD(T) on a cluster": 1.95, "HSE06-D3(BJ)": 1.67, "rev-vdW-DF2": 1.46, "RPBE": 2.47, "ωB97M-V on a cluster": 1.77}, {"member": "NH₃", "r²SCAN+rVV10": 1.25, "CCSD(T) on a cluster": 1.73, "HSE06-D3(BJ)": 1.53, "rev-vdW-DF2": 1.22, "RPBE": 2.18, "ωB97M-V on a cluster": 1.6}, {"member": "none", "r²SCAN+rVV10": 1.76, "CCSD(T) on a cluster": 2.16, "HSE06-D3(BJ)": 1.98, "rev-vdW-DF2": 1.71, "RPBE": 2.19, "ωB97M-V on a cluster": 2.06}], "agreement": {"margin": 0.03, "all methods but CCSD(T) on a cluster and RPBE and ωB97M-V on a cluster": {"on_each_member's_sign": {"agree": 3, "disagree": 0}, "on_each_pair's_order": {"agree": 3, "disagree": 0}}, "all methods": {"on_each_member's_sign": {"agree": 3, "disagree": 0}, "on_each_pair's_order": {"agree": 1, "disagree": 1, "too_close_to_tell": 1}}, "HSE06-D3(BJ) against r²SCAN+rVV10": {"on_each_member's_sign": {"agree": 3, "disagree": 0}, "on_each_pair's_order": {"agree": 3, "disagree": 0}, "mean_difference": 0.243, "mean_absolute_difference_as_percent_of_the_mean_size": 16.4, "mean_absolute_difference_in_changes_between_members_as_percent_of_their_mean_size": 11.8}, "rev-vdW-DF2 against r²SCAN+rVV10": {"on_each_member's_sign": {"agree": 3, "disagree": 0}, "on_each_pair's_order": {"agree": 3, "disagree": 0}, "mean_difference": -0.02, "mean_absolute_difference_as_percent_of_the_mean_size": 2.2, "mean_absolute_difference_in_changes_between_members_as_percent_of_their_mean_size": 13.7}, "CCSD(T) on a cluster against r²SCAN+rVV10": {"on_each_member's_sign": {"agree": 3, "disagree": 0}, "on_each_pair's_order": {"agree": 3, "disagree": 0}, "mean_difference": 0.463, "mean_absolute_difference_as_percent_of_the_mean_size": 31.2, "mean_absolute_difference_in_changes_between_members_as_percent_of_their_mean_size": 21.6}, "RPBE against r²SCAN+rVV10": {"on_each_member's_sign": {"agree": 3, "disagree": 0}, "on_each_pair's_order": {"agree": 1, "disagree": 1, "too_close_to_tell": 1}, "mean_difference": 0.797, "mean_absolute_difference_as_percent_of_the_mean_size": 53.7, "mean_absolute_difference_in_changes_between_members_as_percent_of_their_mean_size": 117.6}, "ωB97M-V on a cluster against r²SCAN+rVV10": {"on_each_member's_sign": {"agree": 3, "disagree": 0}, "on_each_pair's_order": {"agree": 3, "disagree": 0}, "mean_difference": 0.327, "mean_absolute_difference_as_percent_of_the_mean_size": 22.0, "mean_absolute_difference_in_changes_between_members_as_percent_of_their_mean_size": 9.8}}}, {"quantity": "the adsorption energy, in eV", "methods_and_checks": ["Plane-wave PAW DFT on slabs in VASP 6.6.1, with no zero-point terms. A learned potential proposed the structures, r²SCAN+rVV10 converged them, and any other method is a single point on those. Where 17 saddles from the same search were set against experiments, mostly for small molecules on silicon and metals, r²SCAN+rVV10's energy from the gas was off by 0.38 eV on average (70% of their mean size), and too low in 16. Against seven measured activation energies of eliminations from silanes, halodisilanes and germanes in the gas, r²SCAN+rVV10 with zero-point terms was off by 0.18 eV on average (8%), and missed our mark on the changes between like reactions (0.28 eV off, or about 100% of their mean size). On those molecules ωB97M-V (7%) and CCSD(T) (5%) met our marks. The highest step of one atom's removal didn't predict the measured activation energies of eight whole etches of Si and SiO₂, and missed our mark. Three of those, all by halogens or their atoms, had a stage for which no path to a stable product was found, and the other five were off by 0.8 eV on average (about 80%). These checks, and any counts of repeated searches, are from calculations in our DFT code, another code. The quickest 26 of 28 steps that were searched afresh in both codes had the same sort of outcome, though in one a search found only a part of the path. Their r²SCAN+rVV10 barriers and other energies differed by a mean 0.018 eV (under 2%), and by at most 0.05 eV but for two reaction energies (0.13 and 0.28 eV), whose searches probably found different products. The other 2 weren't compared. RPBE has no dispersion term, so can put a state that dispersion binds, as it does a large adsorbed molecule, far too high. The methods' agreement is therefore also counted without it. A value “on a cluster” is a hybrid's on the slab, corrected to the named method on a cluster that is cut from it, and so isn't independent of that hybrid's."], "members": [{"member": "H₂O", "note": "Its own record lists a doubt.", "r²SCAN+rVV10": -0.87, "CCSD(T) on a cluster": -0.72, "HSE06-D3(BJ)": -0.8, "rev-vdW-DF2": -0.8, "RPBE": -0.35, "ωB97M-V on a cluster": -0.76}, {"member": "NH₃", "r²SCAN+rVV10": -0.96, "CCSD(T) on a cluster": -0.81, "HSE06-D3(BJ)": -0.92, "rev-vdW-DF2": -0.92, "RPBE": -0.43, "ωB97M-V on a cluster": -0.84}, {"member": "none", "r²SCAN+rVV10": -0.37, "CCSD(T) on a cluster": -0.31, "HSE06-D3(BJ)": -0.34, "rev-vdW-DF2": -0.34, "RPBE": -0.12, "ωB97M-V on a cluster": -0.33}], "agreement": {"margin": 0.03, "all methods but CCSD(T) on a cluster and RPBE and ωB97M-V on a cluster": {"on_each_member's_sign": {"agree": 3, "disagree": 0}, "on_each_pair's_order": {"agree": 3, "disagree": 0}}, "all methods": {"on_each_member's_sign": {"agree": 3, "disagree": 0}, "on_each_pair's_order": {"agree": 3, "disagree": 0}}, "HSE06-D3(BJ) against r²SCAN+rVV10": {"on_each_member's_sign": {"agree": 3, "disagree": 0}, "on_each_pair's_order": {"agree": 3, "disagree": 0}, "mean_difference": 0.0467, "mean_absolute_difference_as_percent_of_the_mean_size": 6.4, "mean_absolute_difference_in_changes_between_members_as_percent_of_their_mean_size": 6.8}, "rev-vdW-DF2 against r²SCAN+rVV10": {"on_each_member's_sign": {"agree": 3, "disagree": 0}, "on_each_pair's_order": {"agree": 3, "disagree": 0}, "mean_difference": 0.0467, "mean_absolute_difference_as_percent_of_the_mean_size": 6.4, "mean_absolute_difference_in_changes_between_members_as_percent_of_their_mean_size": 6.8}, "CCSD(T) on a cluster against r²SCAN+rVV10": {"on_each_member's_sign": {"agree": 3, "disagree": 0}, "on_each_pair's_order": {"agree": 3, "disagree": 0}, "mean_difference": 0.12, "mean_absolute_difference_as_percent_of_the_mean_size": 16.4, "mean_absolute_difference_in_changes_between_members_as_percent_of_their_mean_size": 15.3}, "RPBE against r²SCAN+rVV10": {"on_each_member's_sign": {"agree": 3, "disagree": 0}, "on_each_pair's_order": {"agree": 3, "disagree": 0}, "mean_difference": 0.433, "mean_absolute_difference_as_percent_of_the_mean_size": 59.1, "mean_absolute_difference_in_changes_between_members_as_percent_of_their_mean_size": 47.5}, "ωB97M-V on a cluster against r²SCAN+rVV10": {"on_each_member's_sign": {"agree": 3, "disagree": 0}, "on_each_pair's_order": {"agree": 3, "disagree": 0}, "mean_difference": 0.09, "mean_absolute_difference_as_percent_of_the_mean_size": 12.3, "mean_absolute_difference_in_changes_between_members_as_percent_of_their_mean_size": 13.6}}}, {"quantity": "the reaction energy, in eV", "methods_and_checks": ["Plane-wave PAW DFT on slabs in VASP 6.6.1, with no zero-point terms. A learned potential proposed the structures, r²SCAN+rVV10 converged them, and any other method is a single point on those. Where 17 saddles from the same search were set against experiments, mostly for small molecules on silicon and metals, r²SCAN+rVV10's energy from the gas was off by 0.38 eV on average (70% of their mean size), and too low in 16. Against seven measured activation energies of eliminations from silanes, halodisilanes and germanes in the gas, r²SCAN+rVV10 with zero-point terms was off by 0.18 eV on average (8%), and missed our mark on the changes between like reactions (0.28 eV off, or about 100% of their mean size). On those molecules ωB97M-V (7%) and CCSD(T) (5%) met our marks. The highest step of one atom's removal didn't predict the measured activation energies of eight whole etches of Si and SiO₂, and missed our mark. Three of those, all by halogens or their atoms, had a stage for which no path to a stable product was found, and the other five were off by 0.8 eV on average (about 80%). These checks, and any counts of repeated searches, are from calculations in our DFT code, another code. The quickest 26 of 28 steps that were searched afresh in both codes had the same sort of outcome, though in one a search found only a part of the path. Their r²SCAN+rVV10 barriers and other energies differed by a mean 0.018 eV (under 2%), and by at most 0.05 eV but for two reaction energies (0.13 and 0.28 eV), whose searches probably found different products. The other 2 weren't compared. RPBE has no dispersion term, so can put a state that dispersion binds, as it does a large adsorbed molecule, far too high. The methods' agreement is therefore also counted without it. A value “on a cluster” is a hybrid's on the slab, corrected to the named method on a cluster that is cut from it, and so isn't independent of that hybrid's. A relay comes back unchanged, so it can't change this energy. Any differences here only show which forms of the surface and the product each case's search found."], "members": [{"member": "H₂O", "note": "Its own record lists a doubt.", "r²SCAN+rVV10": 0.1, "CCSD(T) on a cluster": 0.14, "HSE06-D3(BJ)": 0.23, "rev-vdW-DF2": 0.21, "RPBE": 0.84, "ωB97M-V on a cluster": 0.04}, {"member": "NH₃", "note": "It's to the lowest product found. The path's own is +0.22 eV in r²SCAN+rVV10.", "r²SCAN+rVV10": 0.1, "HSE06-D3(BJ)": 0.23, "rev-vdW-DF2": 0.21, "RPBE": 0.83}, {"member": "none", "note": "It's to the lowest product found. The path's own is +0.22 eV in r²SCAN+rVV10.", "r²SCAN+rVV10": 0.1, "HSE06-D3(BJ)": 0.23, "rev-vdW-DF2": 0.21, "RPBE": 0.83}], "agreement": {"margin": 0.03, "all methods but CCSD(T) on a cluster and RPBE and ωB97M-V on a cluster": {"on_each_member's_sign": {"agree": 3, "disagree": 0}, "on_each_pair's_order": {"agree": 0, "disagree": 0, "too_close_to_tell": 3}}, "all methods": {"on_each_member's_sign": {"agree": 3, "disagree": 0}, "on_each_pair's_order": {"agree": 0, "disagree": 0, "too_close_to_tell": 3}}, "HSE06-D3(BJ) against r²SCAN+rVV10": {"on_each_member's_sign": {"agree": 3, "disagree": 0}, "on_each_pair's_order": {"agree": 0, "disagree": 0, "too_close_to_tell": 3}, "mean_difference": 0.13, "mean_absolute_difference_as_percent_of_the_mean_size": 130.0, "mean_absolute_difference_in_changes_between_members_as_percent_of_their_mean_size": null}, "rev-vdW-DF2 against r²SCAN+rVV10": {"on_each_member's_sign": {"agree": 3, "disagree": 0}, "on_each_pair's_order": {"agree": 0, "disagree": 0, "too_close_to_tell": 3}, "mean_difference": 0.11, "mean_absolute_difference_as_percent_of_the_mean_size": 110.0, "mean_absolute_difference_in_changes_between_members_as_percent_of_their_mean_size": null}, "RPBE against r²SCAN+rVV10": {"on_each_member's_sign": {"agree": 3, "disagree": 0}, "on_each_pair's_order": {"agree": 0, "disagree": 0, "too_close_to_tell": 3}, "mean_difference": 0.733, "mean_absolute_difference_as_percent_of_the_mean_size": 733.3, "mean_absolute_difference_in_changes_between_members_as_percent_of_their_mean_size": null}}}]}